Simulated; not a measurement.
{"formula": "BaSi2", "space_group": "Pnma", "property": "large polarons", "method": {"name": "r²SCAN, by Fröhlich's model and Feynman's solution of it, from the band masses, the Born charges and the vibrations at Γ", "program": "dft", "known_error": "In our tests on six simple semiconductors and halides, the electrons' coupling lay within 20% of the value that follows from measurements in five (listed by Devreese, arXiv:cond-mat/0004497) and was half of it in CuCl (whose measured phonon we took from memory), and holes, edges of d or f bands and compounds of Pb, Bi or Po weren't tested."}, "notes": ["Masses are in electron masses, at the polar phonons' energy from each band edge, and α is the Fröhlich coupling. The model leaves out short-range forces, which can trap a carrier whatever its α.", "Here k is in the reciprocal vectors of the cell that is given."], "caution": "Some of these results are doubtful; see the notes after them.", "values": {"electron_frohlich_coupling": 0.712, "electron_polaron_binding_meV": 14, "electron_polaron_mass_m_e": 0.5, "hole_frohlich_coupling": 0.769, "hole_polaron_binding_meV": 15, "hole_polaron_mass_m_e": 0.62, "mean_longitudinal_polar_phonon_meV": 20}, "structure": {"cell": {"a": 9.019, "b": 6.762, "c": 11.604}, "sites": [["Ba", "4c", 0.0142, 0.25, 0.1922], ["Ba", "4c", 0.3418, 0.25, 0.9047], ["Si", "4c", 0.1981, 0.25, 0.4668], ["Si", "4c", 0.4141, 0.25, 0.5897], ["Si", "8d", 0.1948, 0.0733, 0.6446]], "relaxed_in": "r²SCAN", "starting_structure": "a measured one from the Crystallography Open Database"}, "ground_state": {"method": "r²SCAN", "program": "dft", "energy_above_hull_meV_per_atom": 0, "magnetic_order": "none"}, "notes_on_the_results": {"notes": ["ε∞ is 10.32 and ε₀ is 17.3, and 1/ε∞ − 1/ε₀, as a mean over directions, is 0.0390. The longitudinal polar modes that screen most lie between 16 and 21 meV.", "Electrons, at the zone-boundary point k = (0, 0.5, 0.5): the conductivity mass is 0.44, and α uses ⟨√m⟩² = 0.48, over 2 bands. Summed over the polar modes, α is 0.71, and with a mean phonon of 20 meV the length √(ħ/2mω) is 20.1 Å. The polaron is bound by 14.2 meV, and its mass is 0.50. By direction and band, the masses run from about 0.21 to 1.0 or more, so one mass stands for them only roughly.", "Holes, at a point near k = (0, 0.31, 0): the conductivity mass is 0.54, and α uses ⟨√m⟩² = 0.56. Summed over the polar modes, α is 0.77, and with a mean phonon of 20 meV the length √(ħ/2mω) is 18.5 Å. The polaron is bound by 15.4 meV, and its mass is 0.62.", "With so narrow a calculated gap, ε∞ and a light band's mass can be far off, and the polarons' values with them.", "The remaining notes are on the crystal's structure and ground state.", "The crystal's relaxation moved far from the starting structure.", "At its size, the gap in r²SCAN is typically 20 to 40% too narrow, by our tests, and can be under half the real one."]}, "run_times": {"this_property": ["r²SCAN DFPT Γ-point phonons, permittivity and Born charges with their ground state (24 atoms, 36 k-points, further k-points of its own for the field's response): 2.4 min on 16 vCPUs (AMD EPYC).", "r²SCAN single point with band energies, 2 runs (24 atoms, 18 k-points): 22 s (bands at 56 k-points) and 24 s (bands at 99 k-points) on 16 vCPUs (AMD EPYC).", "r²SCAN single point with band energies (24 atoms, 18 k-points, bands at 1 k-point): 17 s on 4 vCPUs (AMD EPYC).", "Together these used 52 vCPU-minutes."]}}